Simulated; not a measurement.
{"formula": "YbAlB4", "space_group": "Cmmm", "property": "orbital make-up of the electronic states", "method": {"name": "r²SCAN, with Löwdin's projections of the states", "program": "our DFT code", "known_error": "In our tests on 61 crystals, our DFT code and VASP agreed within 0.05 eV on a centre and 1 point on a share nine times in ten, but another choice of orbitals often changes a share by 10 to 60% of itself, and typically moves a centre by 0.1 eV, or by 0.3 for an early metal's d and 0.7 for a metal's p."}, "notes": ["Our DFT code projects the states on free atoms' orbitals, made orthogonal by Löwdin's method, and our own script averages over energy, so counts and shares are approximate.", "A shell's centre is the mean energy of the middle 80% of its filled states, over all its element's atoms, and its marks are the means around their 10% and 90% points. Its count includes its share of the bonds, so a formally empty shell has one too.", "Energies are from the Fermi level, and states are counted down to −12 eV, or −17 for Yb 5d, Al 3p and B 2p. A shell may have gaps between its marks, so its centre is a mean and needn't be a level. Weight in a distant band can pull a mark far out, and the centre too.", "Densities of states are of both spins, and are converged to about 5%, except beside narrow peaks and in dips. Those at the Fermi level are averaged over about 0.1 eV, so beside a steep edge they take in its tail.", "The rest of the states lies in shells that aren't named, such as most elements' outer s, or in no orbital, as between the atoms. Most metals' empty p shells aren't projected on, so their neighbours' counts and shares take in part of that weight.", "The d shell of Yb is wide enough to take in part of the neighbours' states, so its weight in the filled states and at the Fermi level can be too high.", "These states are calculated without spin–orbit coupling, which would split Yb 4f.", "The remaining notes are on the crystal's structure and ground state.", "r²SCAN binds trivalent Yb too weakly, by about 0.6 eV for each Yb atom beyond its usual error, and divalent YbCl₂ by 0.4, in our tests against measurement. It also puts Yb's filled 4f levels too high, which narrows the gap of a compound of divalent Yb or closes it."], "structure": {"cell": {"a": 7.324, "b": 9.351, "c": 3.469}, "sites": [["Yb", "4i", 0, 0.1994, 0], ["Al", "4g", 0.3175, 0, 0], ["B", "4h", 0.1201, 0, 0.5], ["B", "4j", 0, 0.4075, 0.5], ["B", "8q", 0.2226, 0.3401, 0.5]], "relaxed_in": "r²SCAN", "starting_structure": "a calculated one from the Materials Project"}, "values": {"filled_shells": {"Yb 5d": {"electrons_per_atom": 2.0, "centre_eV": -5.12, "lower_mark_eV": -11.2, "upper_mark_eV": -1.0}, "Yb 4f": {"electrons_per_atom": 13.6, "centre_eV": -0.46, "lower_mark_eV": -0.7, "upper_mark_eV": -0.3}, "Al 3p": {"electrons_per_atom": 1.5, "centre_eV": -6.47, "lower_mark_eV": -12.5, "upper_mark_eV": -2.1}, "B 2p": {"electrons_per_atom": 2.5, "centre_eV": -4.45, "lower_mark_eV": -9.4, "upper_mark_eV": -1.5}}, "states_at_the_fermi_level_per_eV_per_atom": 0.31, "mean_states_per_eV_per_atom_in_ranges_from_the_fermi_level": {"−1.5 to 0 eV": 1.62, "−0.3 to 0 eV": 0.72, "0 to 0.3 eV": 0.21, "0 to 1.5 eV": 0.15}, "shares_at_the_fermi_level_percent": {"Yb 4f": 60, "B 2p": 25, "Yb 5d": 8, "Al 3p": 3, "the rest": 4}, "states_at_the_fermi_level_per_eV_per_atom_of_its_element": {"Yb 5d": 0.15, "Yb 4f": 1.11, "Al 3p": 0.046, "B 2p": 0.11}}, "ground_state": {"method": "r²SCAN", "program": "our DFT code", "energy_above_hull_meV_per_atom": 0, "magnetic_order": "none"}, "notes_on_the_results": {"notes": ["Within 1.5 eV of the Fermi level the density of states, per eV and atom and averaged over about 0.1 eV, is highest (7.86) at −0.45 eV. It stays above half of that from −0.58 to −0.33 eV. Within 1.5 eV of the Fermi level it is lowest (0.11) at +1.00 eV.", "The remaining notes are on the crystal's structure and ground state.", "Spin–orbit coupling takes the ground state's density of states at the Fermi level from 0.31 to 0.46 per eV per atom."]}, "run_times": {"this_property": ["Our DFT code, r²SCAN single point with density of states (12 atoms, 360 k-points, 2,736-point k-mesh for the density of states): 19 s on 16 vCPUs (AMD EPYC)."]}}